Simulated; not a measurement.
{"reaction": "[Zn(NMe2)2]2 → 2 Zn(NMe2)2", "what": "Splitting the dimer of bis(dimethylamido)zinc, in the gas", "ligands": {"NMe2": "dimethylamido"}, "about": "Each species is calculated as one uncharged molecule in vacuum, in its lowest form found, whatever its form in a real solid, liquid or vapour. Molecules are chosen to fill series, and some have never been made.", "series": ["Splitting the dimer of M(NMe2)2, in the gas", "Splitting the dimer of Zn(NMe2)Z, in the gas", "Splitting the dimer of ZnZ2, in the gas"], "method": {"program": "The DFT code, in Gaussian basis sets, with all electrons and scalar relativity (X2C).", "structures": "Shapes, conformers and spins were searched with the learned potential OrbMol-v2. The lowest few of each spin were then relaxed in PBE0-D3(BJ), which also gave the harmonic vibrations. That used x2c-TZVPPall on C and H, and the energies' basis on other atoms.", "energies": "Single points on those structures, each with a search for lower electronic states, in x2c-TZVPPall (quadruple zeta from K on) with added diffuse functions, and with no counterpoise correction. Open shells are unrestricted, and so is a singlet where that lowers it. Each species has the spin that is lowest in ωB97M-V, which is the main method. ωB97M(2) is a double hybrid.", "CCSD(T)": "On restricted Hartree–Fock orbitals, in x2c-TZVPPall, plus MP2's change on going to x2c-QZVPPall with added diffuse functions. Hf to Hg instead have cc-pwCVTZ-PP and cc-pwCVQZ-PP, with core potentials. The valence is correlated, with any shells just under it, and the rest is frozen. It isn't extrapolated to a complete basis.", "thermal_terms": "An ideal gas at 1 bar, of rigid rotors with PBE0-D3(BJ)'s unscaled harmonic vibrations. The entropy of modes under about 100 cm⁻¹ is damped by Grimme's formula. Only one conformer counts, so entropies and free energies of floppy molecules are rough. All the methods share these terms, and the spin–orbit shift.", "charges_and_bond_orders": "Intrinsic charges and spin populations come from the DFT code's own form of intrinsic atomic orbitals, and bond orders are Wiberg–Mayer indices in similar orbitals.", "spin_orbit_coupling": "Only degenerate radicals' first-order lowering is counted, from their PBE0 orbitals, or for a free atom from the DFT code's built-in PBE atom."}, "check_against_measurements": "This reaction counts as unchecked, as the check had too few cases like it. On 20 measured enthalpies of splitting dimers (halides of Li, Na, K, Al, Ga, In, Sn and Fe, and Al2Me6), ωB97M-V is off by a mean of 5 kJ/mol (3.1%), and passes the marks that were set beforehand.", "check_of_the_search": "Of 139 random reactions that were searched again, with 2.5 times the effort and other random starts, 0 of 263 species and 2 of 32 saddles came out over 4 kJ/mol lower. The largest fall in a barrier was 41 kJ/mol (13%). The reaction enthalpies moved by a mean of 0.1 kJ/mol (0.04%). That leaves out 1 whose repeat hadn't ended.", "products_less_reactants": {"enthalpy_at_298_K_kJ_per_mol": {"ωB97M-V": 153.2, "PBE0-D3(BJ)": 152.0, "r²SCAN-D4": 152.1, "ωB97M(2)": 158.4, "CCSD(T)": 171.1}, "agreement": "The 5 values agree on its sign. They span 19 kJ/mol, or 12% of ωB97M-V's.", "its_parts_kJ_per_mol": {"ωB97M-V electronic energy": 158.0, "spin–orbit shift": 0.0, "PBE0-D3(BJ) zero-point energy": -5.5, "heating to 298 K": 0.8}, "PBE0-D3(BJ)_entropy_at_298_K_J_per_mol_K": 190, "ωB97M-V_Gibbs_energy_at_1_bar_kJ_per_mol": {"298 K": 97, "500 K": 59, "700 K": 22}, "D3(BJ)_dispersion's_part_of_PBE0's_value_kJ_per_mol": 32.1}, "ceilings_on_the_rate": {"method": "A rough ceiling, as no path was searched: the equilibrium constant, times the rate at which the two products would rejoin if every collision of hard spheres 5 Å across did so, and at most kT/h. A barrier to rejoining, a change of spin or the need to line up makes the real rate lower, perhaps by powers of ten. It's the forward rate alone, in the high-pressure limit, so a small molecule at a reactor's pressure can be far slower, and a surface far faster. The rates aren't checked against measurements, and an error of 10 kJ/mol changes one 8-fold at 300 °C. The methods share their entropies, whose error can be tenfold too, and isn't in the spread.", "200 °C": {"log10_of_the_rate_per_s": {"ωB97M-V": 2.3, "PBE0-D3(BJ)": 2.4, "r²SCAN-D4": 2.4, "ωB97M(2)": 1.7, "CCSD(T)": 0.3}, "spread_across_methods_in_powers_of_ten": 2.1, "in_ωB97M-V": {"set_by": "the products' parting", "ΔH_kJ_per_mol": 151, "log10_of_the_prefactor_of_exp(−ΔH/RT)_per_s": 18.9}}, "300 °C": {"log10_of_the_rate_per_s": {"ωB97M-V": 5.2, "PBE0-D3(BJ)": 5.3, "r²SCAN-D4": 5.3, "ωB97M(2)": 4.7, "CCSD(T)": 3.5}, "spread_across_methods_in_powers_of_ten": 1.7, "in_ωB97M-V": {"set_by": "the products' parting", "ΔH_kJ_per_mol": 149, "log10_of_the_prefactor_of_exp(−ΔH/RT)_per_s": 18.7}}, "400 °C": {"log10_of_the_rate_per_s": {"ωB97M-V": 7.2, "PBE0-D3(BJ)": 7.2, "r²SCAN-D4": 7.2, "ωB97M(2)": 6.8, "CCSD(T)": 5.8}, "spread_across_methods_in_powers_of_ten": 1.5, "in_ωB97M-V": {"set_by": "the products' parting", "ΔH_kJ_per_mol": 147, "log10_of_the_prefactor_of_exp(−ΔH/RT)_per_s": 18.6}}}, "species": [{"species": "[Zn(NMe2)2]2", "name": "bis(dimethylamido)zinc dimer", "formula": "C8H24N4Zn2", "spin": "singlet", "starts_relaxed": {"by the learned potential": 56, "by DFT, until clearly higher": 1}, "in_PBE0-D3(BJ)": {"bonds_to_the_centre": [{"ligand": "NMe2", "count": 2, "distances_Å": {"Zn–N": 1.822}, "bond_order": 0.5, "relaxed_force_constant_N_per_m": 320, "ligand's_intrinsic_charge_e": -0.71}, {"ligand": "NMe2", "count": 2, "binds": "bridging", "distances_Å": {"Zn–N": [2.012, 2.013]}, "sum_of_those_bonds'_orders": 0.55, "ligand's_intrinsic_charge_e": -0.67}], "angles_degrees": {"N–Zn–N": [92, 134]}, "distance_between_the_centres_Å": 2.793, "bond_order_between_the_centres": 0.0, "centre's_charge_e": {"intrinsic": 1.38, "Bader": 1.11}, "dipole_moment_D": 0.04, "highest_filled_level_eV": -5.3, "orbital_gap_eV": 4.82, "zero_point_energy_kJ_per_mol": 858.6, "entropy_at_298_K_J_per_mol_K": 642, "strongest_harmonic_infrared_bands_[cm⁻¹,km/mol]": [[1018, 237], [2936, 748], [2952, 294], [2982, 304], [3026, 183]], "atoms_Å": "Zn 0.000 0.000 0.000; C -2.854 0.374 -0.123; N -1.580 0.470 -0.775; C -1.693 0.982 -2.111; H -3.358 1.352 -0.046; H -2.750 -0.018 0.891; H -3.549 -0.293 -0.662; H -2.329 0.346 -2.749; H -2.138 1.991 -2.134; H -0.714 1.048 -2.592; C 2.191 -0.885 -1.739; N 1.913 0.015 -0.628; C 2.440 1.338 -0.934; H 1.804 -1.887 -1.534; H 3.270 -0.978 -1.924; H 1.727 -0.534 -2.671; H 1.984 1.756 -1.842; H 2.244 2.034 -0.115; H 3.527 1.312 -1.095; Zn 2.434 -0.699 1.179; C 4.155 -1.642 3.288; N 4.024 -1.141 1.951; C 5.292 -1.027 1.289; H 4.617 -2.643 3.315; H 3.181 -1.721 3.777; H 4.784 -0.990 3.917; H 5.978 -0.345 1.818; H 5.812 -1.997 1.215; H 5.174 -0.644 0.273; C -0.001 -2.059 2.090; N 0.520 -0.730 1.802; C 0.233 0.156 2.922; H 0.202 -2.744 1.264; H -1.088 -2.042 2.247; H 0.454 -2.485 2.994; H 0.695 -0.204 3.851; H 0.615 1.161 2.731; H -0.847 0.240 3.104"}}, {"species": "Zn(NMe2)2", "name": "bis(dimethylamido)zinc", "formula": "C4H12N2Zn", "spin": "singlet", "starts_relaxed": {"by the learned potential": 32, "by DFT, until clearly higher": 1}, "in_PBE0-D3(BJ)": {"bonds_to_the_centre": [{"ligand": "NMe2", "count": 2, "distances_Å": {"Zn–N": 1.789}, "bond_order": 0.53, "relaxed_force_constant_N_per_m": 369, "ligand's_intrinsic_charge_e": -0.67}], "angles_degrees": {"N–Zn–N": [180]}, "centre's_charge_e": {"intrinsic": 1.35, "Bader": 1.06}, "dipole_moment_D": 0.02, "highest_filled_level_eV": -5.71, "orbital_gap_eV": 5.3, "zero_point_energy_kJ_per_mol": 426.5, "entropy_at_298_K_J_per_mol_K": 416, "strongest_harmonic_infrared_bands_[cm⁻¹,km/mol]": [[1024, 211], [1242, 122], [2952, 576], [2974, 270], [3097, 111]], "atoms_Å": "Zn 0.000 0.000 0.000; C -0.659 -0.551 -2.719; N 0.353 -0.356 -1.717; C 1.683 -0.451 -2.254; H -1.662 -0.479 -2.292; H -0.576 -1.540 -3.196; H -0.591 0.198 -3.524; H 1.865 0.302 -3.037; H 1.869 -1.436 -2.711; H 2.437 -0.305 -1.479; C -0.507 -0.682 2.718; N -0.347 0.342 1.721; C -0.506 1.664 2.261; H 0.228 -0.580 3.531; H -0.382 -1.678 2.289; H -1.505 -0.648 3.184; H -1.504 1.808 2.706; H 0.229 1.873 3.054; H -0.380 2.427 1.491"}}], "notes_on_the_results": {"remarks": ["The dimer is bridged by 2 NMe2."]}, "run_times": ["search over shapes, conformers and spins, with the learned potential OrbMol-v2, 2 runs (19 to 38 atoms): 106 to 267 s each on 4 vCPUs (AMD EPYC, Intel Xeon).", "PBE0-D3(BJ) relaxations and vibrations, in the DFT code (38 atoms): 827 s on 16 vCPUs (Intel Xeon).", "single points in four functionals, with PBE0's charges and bond orders, in the DFT code (38 atoms): 342 s on 16 vCPUs (AMD EPYC).", "PBE0-D3(BJ) relaxations and vibrations, in the DFT code (19 atoms): 145 s on 8 vCPUs (AMD EPYC).", "single points in four functionals, with PBE0's charges and bond orders, in the DFT code (19 atoms): 110 s on 8 vCPUs (AMD EPYC).", "CCSD(T) in a triple-zeta basis, and MP2 in a quadruple-zeta one, in the DFT code (38 atoms): 153 s on one H200.", "CCSD(T) in a triple-zeta basis, and MP2 in a quadruple-zeta one, in the DFT code (19 atoms): 446 s on 16 vCPUs (AMD EPYC)."]}